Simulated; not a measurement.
{"formula": "K2BaMnV2O8", "space_group": "P-3m1", "property": "electric field gradients and quadrupole couplings", "method": {"name": "r²SCAN+U (U = 1.7 eV on Mn and 1 eV on V)", "program": "dft", "known_error": "In our tests on 74 crystals, none a known magnet or with a U, 83 quadrupole couplings lay typically 10% from the measured ones, but small ones can be far off, and in four salts with nearly degenerate d orbitals Fe's Mössbauer splittings were mostly 1.6 to 3 times too large."}, "notes": ["The gradients are for atoms at rest. Vzz is the tensor's principal value of largest size. A coupling is the size of eQVzz/h, for the isotope's tabulated quadrupole moment Q (Stone, IAEA, INDC(NDS)-0833, 2021). A site's number counts its element's sites in the structure's order.", "The gradients are those of the magnetic state, whose order, uneven filling of the orbitals or slight distortion can give a site a gradient or an asymmetry that the structure's symmetry forbids. Where it makes a site's atoms differ, the largest is given. An NQR line leaves out the hyperfine field of that order, which would split it.", "The remaining notes are on the crystal's structure and ground state.", "In our tests on oxides of divalent Mn or Ni, the gap in r²SCAN with a U was mostly too narrow, by up to 1.8 eV.", "r²SCAN+U can choose the wrong magnetic order, or give one to a crystal that really has none."], "caution": "The crystal's structure or ground state is in some doubt; see the notes after the results.", "values": {"sites": {"K": {"Vzz_1e21_V_per_m2": -0.086, "asymmetry": 0.0, "isotope": "39K", "quadrupole_coupling_size_MHz": 0.126, "highest_NQR_line_MHz": 0.063}, "Ba": {"Vzz_1e21_V_per_m2": -16.5, "asymmetry": 0.0, "isotope": "137Ba", "quadrupole_coupling_size_MHz": 94.0, "highest_NQR_line_MHz": 47.0}, "Mn": {"Vzz_1e21_V_per_m2": -2.16, "asymmetry": 0.0, "isotope": "55Mn", "quadrupole_coupling_size_MHz": 17.2, "highest_NQR_line_MHz": 5.17}, "V": {"Vzz_1e21_V_per_m2": -1.63, "asymmetry": 0.0, "Vzz_axis": "along c (towards a neighbouring O)", "isotope": "51V", "quadrupole_coupling_size_MHz": 2.05, "highest_NQR_line_MHz": 0.44}, "O1": {"Vzz_1e21_V_per_m2": 0.35, "asymmetry": 0.0, "isotope": "17O", "quadrupole_coupling_size_MHz": 0.217, "highest_NQR_line_MHz": 0.065}, "O2": {"Vzz_1e21_V_per_m2": 2.91, "asymmetry": 0.1, "isotope": "17O", "quadrupole_coupling_size_MHz": 1.8, "highest_NQR_line_MHz": 0.539}}}, "structure": {"cell": {"a": 5.707, "c": 7.367}, "sites": [["K", "2d", "1/3", "2/3", 0.3442], ["Ba", "1a", 0, 0, 0], ["Mn", "1b", 0, 0, 0.5], ["V", "2d", "1/3", "2/3", 0.7695], ["O", "2d", "1/3", "2/3", 0.9968], ["O", "6i", 0.1697, 0.8303, 0.6877]], "relaxed_in": "r²SCAN+U (U = 1.7 eV on Mn and 1 eV on V)", "starting_structure": "a measured one from the Crystallography Open Database"}, "ground_state": {"method": "r²SCAN+U", "program": "dft", "energy_above_hull_meV_per_atom": 0, "magnetic_order": "ferromagnetic", "kind_of_order_is_decided_in_this_method": false}, "notes_on_the_results": {"notes": ["By Löwdin's projections, V's d orbitals hold 3.31 electrons, and dxy + dx²−y² − (dxz + dyz)/2 − dz² is −0.08, with z along the axis of Vzz. These counts move charge from anions to cations, so they compare only between sites with like neighbours, and to about 0.03 electron. A positive imbalance makes Vzz more positive, but uneven p orbitals, which aren't counted, often outweigh it.", "The remaining notes are on the crystal's structure and ground state.", "The magnetic order is undecided, since the lowest states are too close to rank with confidence.", "The gap depends on the order: in r²SCAN+U and on the same k-points, another state, with opposed spins and no net moment, has a gap that is 0.05 eV wider."]}, "run_times": {"this_property": ["r²SCAN+U single point with electric field gradients (14 atoms, 288 k-points, spin-polarised): 14 s on 16 vCPUs (AMD EPYC).", "r²SCAN+U single point (14 atoms, 288 k-points, spin-polarised): 15 s on 16 vCPUs (AMD EPYC).", "Together these used 7.7 vCPU-minutes."]}}